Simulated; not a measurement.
{"formula": "AcVO3", "space_group": "Imma", "property": "band gap", "method": {"name": "HSE06, without phonons or spin–orbit coupling, but for the values that name the coupling", "program": "dft", "known_error": "In our tests on seven magnetic oxides of Ti or V, HSE06's gap was 0.9 to 2.2 eV wider than the measured one."}, "notes": ["Whether the gap is direct is judged in the zone of the magnetic cell, which is twice as large as the crystal's primitive cell and folds its bands.", "Excitations within a partly filled d shell can absorb light far below this gap.", "That is with the moments along c, and is only an estimate, since a magnet's band edges may be other states in the two methods.", "The remaining notes are on the crystal's structure and ground state.", "r²SCAN+U can choose the wrong magnetic order, or give one to a crystal that really has none."], "structure": {"cell": {"a": 5.557, "b": 8.036, "c": 5.662}, "sites": [["Ac", "4e", 0, 0.25, 0.5], ["V", "4a", 0, 0, 0], ["O", "4e", 0, 0.25, 0.9476], ["O", "8g", 0.25, 0.0291, 0.25]], "relaxed_in": "r²SCAN+U (U = 1 eV on V)", "starting_structure": "a calculated one from the Alexandria database"}, "values": {"band_gap_eV": 2.65, "gap_type": "indirect", "least_direct_gap_eV": 2.7, "band_gap_with_spin_orbit_eV": 2.65, "sizes_of_the_largest_moments_within_atomic_spheres_μB": {"V": 1.51}}, "ground_state": {"method": "r²SCAN+U", "program": "dft", "energy_above_hull_meV_per_atom": 0, "band_gap_eV": 1.1, "band_gap_with_spin_orbit_eV": 1.1, "magnetic_order": "antiferromagnetic"}, "notes_on_the_results": {"notes": ["Spin–orbit coupling doesn't change the gap in r²SCAN+U on this structure, and so is taken not to change HSE06's."]}, "run_times": {"this_property": ["HSE06 single point with band energies (20 atoms, 36 k-points, bands at 9 k-points, spin-polarised): 76 s on 32 vCPUs (Intel Xeon)."]}}